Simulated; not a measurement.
{"subject": "Segregation of H as an interstitial to the coincidence interface of RuAl(110) with Ti-terminated TiN(111)", "series": ["Guests as interstitials at the coincidence interface of RuAl(110) with Ti-terminated TiN(111), in which the guest changes", "H as an interstitial at the interfaces of RuAl (CsCl type), in which the other material or the faces that meet changes"], "method": "Plane-wave PAW r²SCAN, at a cutoff of 510 eV, with no spin–orbit coupling, zero-point energy or entropy. The periodic cell has 303 sites and one guest for every 1.64 nm² of the interface, 8.9 Å from its images. Its size is fixed, and its second interface, whose atoms are held, is 12.9 Å away across the RuAl. The learned potential PET-MAD proposed forms at the interface from 66 starts. r²SCAN relaxed 14 of those forms, mostly the likeliest to be lowest. The perfect crystal, in a cell of 128 sites, was searched likewise. Throughout, the perfect crystal included, the guest is an added atom. It may prefer another sort of site, which isn't compared here. A guest beside a vacancy wasn't tried, and a large one may lie lower there. Nor was it tried on the sites of the TiN or inside that, where it may lie lower. Relaxations ran to 0.015 eV/Å, looser than the program's default, on 3 k-points with a Gaussian smearing of 0.25 eV. Each energy is a single point on 17 k-points, at a smearing of 0.15 eV, with a search for lower electronic states, extrapolated to no smearing. In those the program solves a few k-points and interpolates to the rest, which isn't its default, and the search's trials take a coarser mesh. The other cells' meshes are about as dense. The other methods are such single points on r²SCAN's lowest structures, scaled to their own volume of RuAl: PBEsol (480 eV, lengths × 0.9975) and RPBE (480 eV, lengths × 1.0131). Neighbours are an element's atoms up to 1.25 times as far as its nearest. A segregation energy is a form's energy less that of the guest's lowest form in the perfect crystal, so a negative one means that the interface binds it. Whether the guest would dissolve or precipitate isn't tested.", "known_errors": "In our tests on 6 cases at interfaces, twice the area moved the lowest segregation energy by 0.04 eV on average (8% of the mean size, and at most 0.11 eV), and the change in the work of separation by 0.07 eV on average (8% of the mean size, and at most 0.18 eV). Harder searches on other potentials found a form over 0.05 eV lower, in the bulk or at the interface, in none of 20 random cases, and on the faces in 4 of 20. None of those tests had a compound wire or SiO2. An added guest in a conducting compound has many forms. ", "lab_check": "Too few measurements could be compared to pass or fail our segregation energies at interfaces. Against the only one, a loosely measured enthalpy at Al's interface with Al₂O₃, r²SCAN bound the guest too weakly, by 57% of the measured size.", "clean_interface": {"method": "r²SCAN", "surface_cells_of_wire_and_partner": [13, 21], "angle_between_their_shortest_lattice_vectors_deg": 11.3, "wire_strain_percent": 0, "partner_principal_strains_percent": [1.7, -1.2], "wire_thickness_A": 12.9, "partner_thickness_A": 9.5, "wire_atoms_in_a_full_layer": 26, "wire_atoms_added_at_the_interface": 0, "wires_outer_layers": [{"atoms": 26, "spacing_from_the_partners_first_layer_A": 2.29}], "pairs_across_the_interface": {"Al-N": {"shortest_A": 3.57}, "Al-Ti": {"shortest_A": 2.63, "within_3.37_A": {"pairs_per_nm2": 20.8, "mean_A": 2.97}}, "Ru-N": {"shortest_A": 3.34}, "Ru-Ti": {"shortest_A": 2.37, "within_3.67_A": {"pairs_per_nm2": 28.1, "mean_A": 2.94}}}, "work_of_separation_J_m2": 4.7, "work_of_parting_one_layer_within_the_wire_J_m2": 4.18, "found_by": "learned potentials' searches over translations and the number of the wire's formula units, with the lowest forms relaxed in r²SCAN. The orientation and termination were chosen, and the interface was kept sharp."}, "in_the_perfect_crystal": [{"form": "interstitial", "r²SCAN": {"nearest_site_of_the_clean_cell_A": 1.62, "guest_to_neighbours_A": {"Ru": [1.67, 1.67], "Al": [1.84, 1.84]}, "guest_Voronoi_volume_A3": 7.5, "largest_move_of_the_host_A": 0.12, "guest_Bader_charge_e": -0.55}}], "at_the_interface": [{"form": "interstitial, 0.3 Å from the plane, towards the TiN", "such_places_per_nm2": 0.61, "r²SCAN": {"nearest_site_of_the_clean_cell_A": 1.64, "guest_to_neighbours_A": {"Ru": [1.73], "Ti": [1.95, 1.95, 1.96]}, "guest_Voronoi_volume_A3": 9.3, "largest_move_of_the_host_A": 0.1, "guest_Bader_charge_e": -0.57, "segregation_energy_eV": -0.63}}, {"form": "interstitial, 0.2 Å from the plane, towards the TiN", "such_places_per_nm2": 0.61, "r²SCAN": {"nearest_site_of_the_clean_cell_A": 1.69, "guest_to_neighbours_A": {"Ru": [1.76], "Ti": [1.95, 1.96, 2.09], "Al": [2.22, 2.49]}, "guest_Voronoi_volume_A3": 8.7, "largest_move_of_the_host_A": 0.08, "guest_Bader_charge_e": -0.6, "segregation_energy_eV": -0.61}}, {"form": "interstitial, on the plane", "such_places_per_nm2": 0.61, "r²SCAN": {"nearest_site_of_the_clean_cell_A": 1.76, "guest_to_neighbours_A": {"Ru": [1.76], "Ti": [1.95, 1.96], "Al": [2.06, 2.34]}, "guest_Voronoi_volume_A3": 8.9, "largest_move_of_the_host_A": 0.08, "guest_Bader_charge_e": -0.64, "segregation_energy_eV": -0.58}}, {"form": "interstitial, 0.4 Å from the plane, towards the TiN", "such_places_per_nm2": 0.61, "r²SCAN": {"nearest_site_of_the_clean_cell_A": 1.61, "guest_to_neighbours_A": {"Ru": [1.7], "Ti": [1.91, 1.91, 1.94]}, "guest_Voronoi_volume_A3": 8.6, "largest_move_of_the_host_A": 0.09, "guest_Bader_charge_e": -0.57, "segregation_energy_eV": -0.56}}, {"form": "interstitial, on the plane", "such_places_per_nm2": 0.61, "r²SCAN": {"nearest_site_of_the_clean_cell_A": 1.74, "guest_to_neighbours_A": {"Ru": [1.77], "Al": [1.96], "Ti": [1.98, 2.06, 2.21]}, "guest_Voronoi_volume_A3": 8.4, "largest_move_of_the_host_A": 0.12, "guest_Bader_charge_e": -0.63, "segregation_energy_eV": -0.56}}, {"form": "interstitial, 0.2 Å from the plane, towards the TiN", "such_places_per_nm2": 0.61, "r²SCAN": {"nearest_site_of_the_clean_cell_A": 1.78, "guest_to_neighbours_A": {"Ru": [1.79], "Ti": [1.94, 2.02, 2.09], "Al": [2.05]}, "guest_Voronoi_volume_A3": 9.2, "largest_move_of_the_host_A": 0.09, "guest_Bader_charge_e": -0.63, "segregation_energy_eV": -0.56}}], "lowest_form": {"segregation_energy_eV": {"r²SCAN": -0.63, "PBEsol": -0.64, "RPBE": -0.6}, "agreement": "The methods agree on the sign. In r²SCAN, PBEsol and RPBE the interface binds the guest. They span 0.04 eV, or 6% of the largest."}, "cohesion": {"method": "The cell is parted between its two materials by 13 Å of vacuum, with a dipole correction, and relaxed. The change in the work of separation is the guest's energy on the faces less that in its lowest form at the interface (Rice and Wang's measure), so a positive one strengthens it and a negative one embrittles it. This is ideal brittle parting, with no plasticity, and it matters only as far as the guest gathers there. r²SCAN relaxed 3 of the potential's forms on the faces. The two materials stay joined at the cell's second interface.", "lab_check": "This sort missed its lab check, of the sign of a guest's effect on adhesion. With the guest in the lowest form that counted on either face, r²SCAN (in some cases r²SCAN+rVV10) had the right sign in 12 of 13 cases where it lowers a measured adhesion, and in 6 of 11 where it raises one (3 of 11 before we found values on oxides' faces unsound, and stopped counting them). With the guest kept on the wire's face those were 9 of 13 and 9 of 11. Most of the measurements are loose, and a bare face can be far more reactive than a real one.", "doubts": ["Some of these results are doubtful; see the notes after them."], "with_the_guest_on_the_face_of_the_wire": {"form": "added, 0.9 Å beyond the outermost plane of the face of RuAl", "r²SCAN": {"guest_to_neighbours_A": {"Ru": [1.8, 1.8], "Al": [2.03]}, "largest_move_of_the_host_A": 0.06, "guest_Bader_charge_e": -0.41, "change_in_work_function_eV": -0.01, "segregation_energy_eV": -1.11}, "change_in_work_of_separation_eV_per_guest": {"r²SCAN": -0.48, "PBEsol": -0.45, "RPBE": -0.45}, "at_this_coverage": {"r²SCAN": {"J_m2": -0.05, "percent_of_the_clean_work": -1.0}}, "agreement": "The methods agree on the sign. In r²SCAN, PBEsol and RPBE it lowers the work of this parting, which isn't the easiest. They span 0.03 eV, or 6% of the largest."}, "with_the_guest_on_the_face_of_the_other_material": {"form": "added, 1.0 Å beyond the outermost plane of the face of TiN", "r²SCAN": {"guest_to_neighbours_A": {"Ti": [1.98, 1.98, 1.99], "N": [2.7, 2.74, 2.74]}, "largest_move_of_the_host_A": 0.02, "guest_Bader_charge_e": -0.73, "change_in_work_function_eV": -0.01, "segregation_energy_eV": -1.68}, "change_in_work_of_separation_eV_per_guest": {"r²SCAN": -1.05, "PBEsol": -0.97, "RPBE": -1.03}, "at_this_coverage": {"r²SCAN": {"J_m2": -0.1, "percent_of_the_clean_work": -2.2}}, "agreement": "The methods agree on the sign. In r²SCAN, PBEsol and RPBE it lowers the work of separation of the interface. They span 0.08 eV, or 8% of the largest."}, "notes_on_the_results": {"doubts": ["In r²SCAN, PBEsol and RPBE, on the faces, the cell without the guest is magnetic, and the guest can change its moments.", "The clean RuAl parts more easily within itself, so this isn't where the joint would break, and its own atoms may also gain by staying on the other face."]}}, "structure": {"about": "The lowest form at the interface, relaxed in r²SCAN, in Å, from the guest outwards. The interface is normal to z.", "cell": [[-2.983, 8.436, 0.0], [-17.896, -4.218, 0.0], [0.049, 0.296, 22.402]], "atoms": "H 0.00 0.00 0.00; Ru 0.14 -0.91 -1.46; Ti 1.68 0.45 0.87; Ti -0.43 -1.71 0.83; Ti -1.37 1.14 0.82; N 0.32 1.64 1.95; Al -1.44 1.12 -1.83; Al 1.50 1.24 -1.71; N 1.29 -1.19 1.97; N -1.74 -0.56 1.95; Ti -0.04 -0.04 3.19; Ru -2.71 -1.05 -1.45; Ru 3.03 -0.88 -1.27; Ti 0.73 3.33 0.80; Ru -0.14 3.24 -1.41; Ti 2.65 -2.32 0.82; Ti -3.48 -1.10 0.79; Al 1.48 -3.07 -1.59; Al -1.33 -3.15 -1.61; Ru 0.08 1.14 -3.73; N -0.70 -3.41 1.96; N 3.30 1.03 2.00; N -2.69 2.26 1.97; Al -1.37 -1.02 -3.68; Al 1.59 -0.98 -3.61; Ti -1.01 2.75 3.15; Ti 1.97 2.17 3.19; Ti 0.95 -2.85 3.17; Ti -2.06 -2.25 3.14; Ti 2.95 -0.65 3.19; Ti -3.04 0.57 3.16; Ru -3.01 3.11 -1.36; Ru 2.88 3.29 -1.32; Ti -2.30 3.91 0.80; Ti -2.39 -3.92 0.83; Ti 3.69 2.73 0.87; Ti 4.61 -0.18 0.85; N 1.61 0.50 4.43; N -0.38 -1.72 4.41; N -1.38 1.10 4.41; Al -4.33 0.96 -1.69; Ru 0.09 -3.11 -3.64; Ti -4.39 1.78 0.87; Ru -2.91 1.07 -3.74; Ru 3.06 1.16 -3.61; N -0.65 4.43 1.99; Al 4.53 1.24 -1.52; N 2.34 3.84 2.05; N -3.73 -2.77 1.96; N 4.29 -1.80 2.01; Al 1.52 3.26 -3.60; Al -1.46 3.23 -3.66; N -4.74 0.07 1.98; Al -4.24 -3.23 -1.56; N 0.62 3.30 4.43; Al 4.40 -3.05 -1.51; Ru -2.87 -3.16 -3.63; Ru 3.04 -3.09 -3.60; N 2.60 -2.31 4.43; N -3.36 -1.11 4.42; Al -4.34 -1.07 -3.62; Al 4.53 -0.97 -3.51; Ru 0.10 -1.01 -5.75; Ti -1.69 -0.58 5.64; Ti 0.27 1.65 5.68; Ti 1.29 -1.17 5.67; Ru -5.68 -1.15 -1.34; Ti 4.92 1.57 3.24; Al 1.59 1.11 -5.78; Al -1.40 1.09 -5.83; Ti -4.01 3.39 3.17; Ti 3.95 -3.45 3.22; Ti -5.04 -1.63 3.18; Ru 6.00 -0.93 -1.26; N -2.37 3.90 4.41; N 3.60 2.71 4.48; N -2.36 -3.92 4.43; N 4.60 -0.10 4.48; Ti -5.45 -3.30 0.90; N -4.35 1.70 4.42; Ti 5.67 -2.93 0.91; Ti -6.41 -0.50 0.84; Ru -2.89 -1.03 -5.75; Al -4.39 3.19 -3.61; Ru 3.07 -1.00 -5.67; N 5.30 3.25 2.08; Ru 0.08 3.22 -5.73; Al 4.53 3.25 -3.50; N 6.25 0.42 2.06; Ti -0.72 -3.38 5.65; Ti 3.25 1.05 5.71; Ti -2.69 2.23 5.68; N -5.69 2.87 2.02; Al -1.40 -3.13 -5.77; Al 1.57 -3.12 -5.76; Ti 3.96 4.39 3.26; Ru -5.86 3.09 -1.31; Ti -4.02 -4.43 3.20; N -0.04 -0.02 6.85; Ti 5.94 -1.25 3.23; Ti -6.04 1.19 3.20; Ti 6.58 2.09 0.89; Ru -5.86 1.03 -3.63; Ru 6.02 3.29 -1.23; Ru 6.05 1.13 -3.52; Al 4.44 5.38 -1.51; Ru -2.91 3.20 -5.75; Ru 3.07 3.23 -5.66; Ti -0.74 4.45 5.65; Ti 2.26 3.85 5.69; Ti -3.68 -2.79 5.69; Ti 4.24 -1.77 5.72; Ti -4.68 0.01 5.66; N -6.74 -2.16 2.01; Al -4.40 1.08 -5.81; Al 4.57 1.11 -5.69; N 0.90 -2.85 6.83; N 1.91 2.20 6.90; N -1.07 2.77 6.87; N -3.01 0.55 6.84; N -2.01 -2.26 6.86; Al -7.29 0.96 -1.56; N 2.92 -0.63 6.91; Ti 5.65 4.91 0.90; Ru -5.83 -3.18 -3.58; Ru 6.01 -3.08 -3.55; Ti 7.56 -0.72 0.83; Al -4.35 -5.29 -3.53; N -5.35 -3.31 4.46; N 5.59 -2.90 4.48; N -6.35 -0.51 4.45; Ti -7.37 2.41 0.84; Al 7.60 1.09 -1.49; N -5.71 -4.96 2.05; Al -4.37 -3.13 -5.73; N 7.27 -2.37 2.03; Al 4.55 -3.11 -5.70; Ru 0.11 1.08 -7.89; N -7.71 0.68 2.00; Ru -5.81 -5.37 -1.29; Al 1.59 -1.03 -7.83; Al -1.40 -1.02 -7.86; Al -7.22 -3.24 -1.51; Al -7.32 -1.07 -3.52; Ti -0.37 -1.69 8.02; Ti 1.60 0.57 8.06; Ru -5.87 -1.03 -5.69; N 6.58 2.11 4.50; Ru -2.89 -5.25 -5.70; Ti -1.36 1.11 8.08; Ru 6.04 -1.00 -5.61; Al 7.53 -0.99 -3.48; Ti 5.26 3.25 5.74; Ru 0.10 -3.13 -7.89; Ru -2.90 1.10 -7.90; Ru 3.08 1.08 -7.83; Ti 6.25 0.44 5.74; Ti -5.67 2.81 5.70; Ti 6.92 3.78 3.26; Al 1.60 3.19 -7.80; Al -1.39 3.19 -7.85; Ti 7.89 0.97 3.27; N 3.86 -3.44 6.86; Ti -7.02 -3.83 3.24; N 4.91 1.60 6.94; N -4.03 3.35 6.88; N -4.96 -1.66 6.90; Ti 0.53 3.32 7.99; Ti -8.01 -1.03 3.22; N 5.59 4.93 4.50; Ti 2.51 -2.32 8.04; Ti -3.26 -1.11 8.03; Ru 6.04 5.32 -3.53; N 7.58 -0.70 4.50; Ru 6.06 3.21 -5.61; N 8.22 2.66 2.05; N -7.34 2.31 4.45; Ti -8.43 -2.71 0.88; Al 7.55 3.20 -3.48; Ru -8.76 -1.09 -1.24; Ru -2.90 -3.11 -7.87; Ru 3.08 -3.15 -7.84; Al 4.56 5.32 -5.65; Al 4.56 -1.03 -7.73; Al -4.40 -1.00 -7.83; Ti -6.66 -2.19 5.72; N 3.87 4.40 6.91; N -3.99 -4.50 6.90; N -5.99 1.14 6.85; Ru 9.05 -1.04 -1.28; N 5.88 -1.23 6.97; Ti -7.37 -5.46 0.81; Ti 3.56 2.72 8.09; Ti -2.43 3.93 8.01; Ti 4.55 -0.03 8.05; Ti -2.37 -3.92 8.05; N 7.25 5.49 2.02; Ti -4.33 1.64 8.09; Al 7.53 5.30 -1.53; Ti -9.32 0.10 0.86; Al -7.36 1.08 -5.72; N 9.21 -0.15 2.07; Ti -5.66 -5.01 5.71; Al 7.55 1.10 -5.64; Ti 7.21 -2.35 5.75; Al 4.57 3.20 -7.74; Al -4.39 3.21 -7.85; Ru -8.83 1.05 -3.55; Ti -7.68 0.61 5.70; Ti 8.90 -1.84 3.22; Ru -5.86 -5.25 -5.64; Al -7.34 -5.27 -3.50; Ti -9.01 1.80 3.21; Ru 9.07 1.08 -3.52; Al -7.36 -3.13 -5.67; N -8.34 -2.70 4.49; Ru -5.90 1.11 -7.86; Ru 6.05 1.09 -7.76; Ru 0.10 -1.05 -9.98; Al -1.38 1.08 -10.01; Ti -6.25 -0.52 8.01; Al 1.62 1.04 -10.00; Ti -5.28 -3.32 8.07; Ti 5.47 -2.93 8.11; N -7.34 -5.52 4.48; Ru 0.19 1.31 10.17; Ru -5.88 -3.10 -7.81; Al -4.39 -5.21 -7.78; Ru 6.07 -3.14 -7.77; N -9.33 0.10 4.48; Ti 8.26 2.64 5.77; Ru 3.10 -1.07 -9.90; Ru -2.92 -0.99 -9.97; Ru 0.14 3.16 -9.95; N 6.90 3.80 6.95; Al -1.40 -0.70 10.40; Ru -8.85 -1.02 -5.62; Ru 0.17 -2.91 10.14; N -6.96 -3.89 6.93; Al -1.41 -3.11 -10.02; Al 1.67 -0.86 10.43; N 7.94 0.96 6.96; Al 1.62 -3.17 -10.00; N -7.97 -1.05 6.95; Ru -2.85 1.42 10.19; Ti 6.62 2.09 8.11; Ru 9.05 -1.01 -5.60; Ti 7.22 5.45 5.73; Ru 3.17 1.26 10.17; Al -7.38 -1.00 -7.76; Al 7.55 -1.01 -7.67; Al 7.56 5.31 -5.65; Ru -2.87 3.20 -9.96; Ru 3.11 3.17 -9.91; Ti 9.25 -0.17 5.74; Ru -2.94 -2.74 10.15; Al 4.57 1.06 -9.90; Ti 5.52 4.92 8.11; Al -4.41 1.13 -10.00; Al -1.22 3.44 10.42; Ti 7.56 -0.72 8.09; Ti -7.31 2.21 8.06; Al 1.80 3.42 10.42; Ru 3.32 -2.92 10.22; Ru 6.07 5.32 -7.75; Al 7.55 3.21 -7.73; Al -4.43 -3.06 -9.97; Al -4.48 -0.59 10.42; Al 4.63 -3.18 -9.91; N 8.89 -1.85 6.94; N -8.99 1.75 6.89; Ru 6.07 -1.06 -9.77; Ru -2.92 -5.19 -9.94; Ru -5.92 -0.95 -9.92; Al 4.72 -0.88 10.59; Al -4.32 3.52 10.44; Ru -8.86 1.11 -7.80; Al -7.35 -5.22 -7.70; Ti -8.22 -2.72 8.12; Ru -5.89 1.53 10.19; Ru 9.03 1.11 -7.75; Ru 6.04 1.25 10.28; Al 4.73 3.44 10.49; Ru 6.06 3.20 -9.86; Al 4.62 5.29 -9.84; Ru -6.02 -2.69 10.24; Ti -7.31 -5.60 8.04; Al -4.41 -4.79 10.46; Ti -9.32 0.10 8.08; Al 7.51 1.11 -9.83; Ru 6.34 -2.89 10.31; Al -7.40 1.15 -9.96; Ru -5.90 -5.17 -9.87; Al -7.42 -3.06 -9.88; Al -7.46 -0.61 10.47; Al 7.62 -0.73 10.71; Ru 6.23 5.71 10.27; Ru -8.88 -0.97 -9.87; Ru 9.05 -0.98 -9.76; Al 7.53 3.54 10.52; Al 7.56 5.34 -9.88; Ru -8.82 1.51 10.21; Ru 8.89 1.44 10.35; Al -7.38 -4.79 10.60"}, "run_times": ["relaxations with the learned potential PET-MAD, which propose the guest's sites, 3 runs (128 to 303 atoms): 80 to 809 s each on 16 vCPUs (AMD EPYC, Intel Xeon).", "r²SCAN relaxation, 3 runs (128 to 129 atoms): 104 to 154 s each on 8 vCPUs (AMD EPYC).", "r²SCAN single point, with a search for lower electronic states, in the DFT code, 10 runs (128 to 304 atoms): 37 to 274 s each on one H200.", "r²SCAN single point, with a search for lower electronic states, in the DFT code, 2 runs (129 to 303 atoms): 34 to 256 s each on one H100.", "PBEsol stresses of the perfect crystal, for its lattice, in the DFT code (2 atoms): 5 s on 16 vCPUs (AMD EPYC).", "PBEsol single point, with a search for lower electronic states, in the DFT code, 7 runs (128 to 304 atoms): 20 to 66 s each on one H200.", "RPBE stresses of the perfect crystal, for its lattice, in the DFT code (2 atoms): 5 s on 16 vCPUs (AMD EPYC).", "RPBE single point, with a search for lower electronic states, in the DFT code, 4 runs (128 to 303 atoms): 24 to 60 s each on one H100.", "r²SCAN relaxation, 8 runs (303 to 304 atoms): 16 to 118 s each on one H200.", "r²SCAN relaxation, 13 runs (303 to 304 atoms): 408 to 868 s each on 16 vCPUs (AMD EPYC, Intel Xeon).", "RPBE single point, with a search for lower electronic states, in the DFT code, 3 runs (304 atoms): 41 to 66 s each on one H200."]}